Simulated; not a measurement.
{"property": "XPS core-level shifts at a defect", "host": "α-Al₂O₃", "formula": "Al2O3", "space_group": "R-3c", "defect": "N on a site of O next to Y on a site of Al", "symbol": "N_O–Y_Al(+1)", "charge": 1, "series": ["Core-level shifts of N in α-Al₂O₃", "Core-level shifts of Y in α-Al₂O₃", "Core-level shifts of the host's atoms around a guest on a site of O next to Y on a site of Al in α-Al₂O₃"], "method": "Every value is calculated by DFT, and not measured, in the plane-wave PAW program VASP 6.6.1. The cell has 190 sites, on a lattice from r²SCAN in our DFT code, with one mean-value k-point, a cutoff of 410 eV and the PAW files Al_GW, N, O and Y_sv. The start is the lowest state of this charge in an earlier search of many sites, shapes and spins, in r²SCAN and HSE06. Its relaxation is in the meta-GGA r²SCAN, as a closed shell. That state's bonds, charges and core levels are used to choose at most three atoms, within 5.5 Å of the defect. On that structure, r²SCAN, the screened hybrid HSE06 and the GGA PBEsol give each one's binding energy as the difference of two total energies (ΔSCF), without and with a whole core hole. Its electron leaves the cell, the valence electrons relax, and the atoms and the other core electrons are held. The hole has no spin, and there is no spin–orbit coupling. Such an energy holds a constant of the PAW file, so only its shift is given, from a reference in the same supercell. Our own code aligns each cell with the perfect one by its far atoms' core levels, and takes out the potential of a charged defect's images, as Kumagai and Oba's point charges (Phys. Rev. B 89, 195205) in the crystal's calculated static permittivity. Bader charges are from critic2, with the smooth valence density summed in the whole density's basins, so they can differ from all-electron ones. The warm-ups start from neutral atoms' density, which in a charged cell draws a harmless warning from VASP's mixer (BRMIX).", "definitions": "A positive shift is to a higher binding energy. It's that between two peaks of one sample, with one Fermi level, in the limit of few defects. A defect that moves the Fermi level also moves all the peaks together, which isn't counted. A charged defect's own potential is counted, with no screening by free carriers or by a nearby defect of the other sign. The initial-state part is from the Kohn–Sham core level in the ground state, and the screening part is the rest, which is negative where the electrons screen the hole better than at the reference. The final state is the one that an SCF with a closed shell reached, and there are no satellites, widths or intensities. Few atoms lie beside a dilute defect, so a shift doesn't show that its peak could be seen. A small v is a vacancy.", "lab_check": "This method missed its lab check, whose mark was a mean miss of 25%. On 36 shifts of a host's atom with one or two known bonds changed, r²SCAN's mean miss was 0.63 eV, or 56% of the measured shifts' mean size (59% in HSE06 and 52% in PBEsol). Of the 34 that were measured at 0.3 eV or more, it gave 33 the right sign and 1 almost no shift, but it gave the smaller shift of Si–H in silicon the wrong sign. All are lines of O, C, Si, Ge or As, so no metal's line was checked, and none was measured at a lone defect in a bulk crystal. They are of the same bond at a surface, at an interface or in a film, where its strain, screening and charge differ. Our shift was too large in 13 of the 14 where our defect was charged (mostly O–H), and too small in 15 of the 22 where it was neutral. On 6 shifts between two forms of a guest, mostly in heavily doped or implanted samples, r²SCAN's mean miss was 2.55 eV (89%), with every sign right. Most of that miss is from two shifts in SiO₂ between forms of opposite charge, which it made about 2.5 times too large.", "known_error": "In our tests in r²SCAN, a cell about twice as large moved 35 shifts at 16 charged defects by a mean 0.02 eV (1.5% of their mean size) and at most 0.08, and 12 shifts at 6 neutral ones by a mean 0.04 eV (6%) and at most 0.15, at a deep defect in silicon. A cutoff of 600 eV with harder PAW files for the light elements moved 20 shifts by a mean 0.01 eV (0.7%). Like atoms' core levels in the perfect cells differ by up to 0.04 eV, and mostly by under 0.01, so a shift of under 0.1 eV means little. Searching 61 defects again, with three times the random moves, found a lower state at 7 of their 183 stable charges (4%).", "notes": ["In our tests on a few gas molecules, the frozen core of this PAW file for Al put two Al 2p shifts a mean 0.15 eV (12%) off all-electron ΔSCF's in PySCF."], "lines": [{"line": "N 1s", "atom": "N1", "which": "the defect's own N", "neighbours_in_r²SCAN": "1 O at 1.57 Å, 3 Al at 1.89 to 1.94 Å and 1 Y at 2.19 Å", "Bader_charge_in_r²SCAN_e": -1.32, "against": "the line of N_O(-1) in the same crystal", "shift_eV": {"r²SCAN": 4.7, "HSE06": 4.86, "PBEsol": 4.45}, "agreement_between_methods": "The three methods agree on the sign. They span 0.41 eV, or 9% of their mean size.", "parts_in_r²SCAN_eV": {"initial_state": 4.92, "screening": -0.22}, "alignment_and_images_included_in_r²SCAN_eV": 0.71, "reference_sites_in_r²SCAN": [{"neighbours": "4 Al at 1.82 to 1.89 Å", "Bader_charge_e": -2.32}]}, {"line": "Y 3d", "atom": "Y2", "which": "the defect's own Y", "neighbours_in_r²SCAN": "9 O at 2.08 to 3.07 Å and 1 N at 2.19 Å", "Bader_charge_in_r²SCAN_e": 2.16, "against": "the line of Y_Al(0) in the same crystal", "shift_eV": {"r²SCAN": 0.86, "HSE06": 0.89, "PBEsol": 0.8}, "agreement_between_methods": "The three methods agree on the sign. They span 0.09 eV, or 11% of their mean size.", "parts_in_r²SCAN_eV": {"initial_state": 1.05, "screening": -0.19}, "alignment_and_images_included_in_r²SCAN_eV": 0.34, "reference_sites_in_r²SCAN": [{"neighbours": "6 O at 2.06 to 2.29 Å", "Bader_charge_e": 2.17}]}, {"line": "Al 2p", "atom": "Al4", "which": "the Al whose bonds the defect changes most, or one of several such, which is on or near a site of its own, 1.9 Å from the nearest part of the defect", "neighbours_in_r²SCAN": "5 O at 1.79 to 2.05 Å and 1 N at 1.89 Å", "Bader_charge_in_r²SCAN_e": 2.49, "against": "the line of Al in the perfect crystal", "shift_eV": {"r²SCAN": 0.38, "HSE06": 0.41, "PBEsol": 0.38}, "agreement_between_methods": "The three methods agree on the sign. They span 0.03 eV, or 8% of their mean size.", "parts_in_r²SCAN_eV": {"initial_state": 0.44, "screening": -0.06}, "alignment_and_images_included_in_r²SCAN_eV": 0.36, "reference_sites_in_r²SCAN": [{"neighbours": "6 O at 1.86 to 1.97 Å", "Bader_charge_e": 2.51}]}], "structure_in_r²SCAN": {"shape": "One N lies 0.67 Å from a 4-fold site of O, with 1 O at 1.57 Å, 3 Al at 1.89 to 1.94 Å and 1 Y at 2.19 Å. One Y lies 0.39 Å from a 6-fold site of Al, with 7 O at 2.08 to 3.04 Å and 1 N at 2.19 Å. Those two atoms are 2.19 Å apart.", "largest_force_eV_per_Å": 0.02, "triplet_above_the_closed_shell_at_this_structure_and_k_point_eV": 3.52, "nearest_and_most_shifted_atoms": {"columns": "atom, x, y and z (Å from the defect's middle), Bader charge (e), and initial-state shift (eV; Al 2p, N 1s, O 1s and Y 3d) from its own site in the perfect crystal, or for one of the defect's own atoms from its reference", "rows": ["N1 -0.420 0.981 0.249 -1.32 +4.92", "Y2 0.420 -0.981 -0.249 +2.16 +1.05", "O3 -0.416 2.549 0.195 -1.14 +2.96", "Al4 0.563 1.611 1.736 +2.49 +0.44", "Al5 0.502 1.655 -1.312 +2.49 +0.36", "Al6 -2.015 0.329 1.140 +2.49 +0.33", "O7 2.413 -1.253 0.279 -1.60 +0.10", "O8 -0.559 -2.746 0.264 -1.60 +0.03", "O9 -1.032 -1.156 -1.983 -1.62 +0.10", "O10 1.241 0.192 -2.022 -1.63 +0.31", "O11 1.260 -2.412 -1.946 -1.62 +0.00", "O12 -1.161 1.529 2.509 -1.66 +0.29", "O13 1.989 1.605 0.263 -1.66 +0.19", "O14 -1.198 1.737 -2.033 -1.67 +0.30", "O15 -2.916 1.647 0.238 -1.67 +0.30", "Al16 -2.019 2.970 -0.686 +2.51 +0.43", "O17 -1.093 -1.000 2.290 -1.67 +0.69", "O18 1.425 0.178 2.378 -1.68 +0.77", "O19 1.234 3.124 2.413 -1.68 +0.84", "O20 1.415 3.030 -1.935 -1.67 +0.59", "O21 -3.361 0.261 2.419 -1.68 +0.52", "Al22 0.562 4.474 1.197 +2.50 +0.88", "O23 -0.935 4.345 2.384 -1.67 +0.57"]}, "references": {"N_O(-1)": "One N lies on a 4-fold site of O, with 4 Al at 1.82 to 1.89 Å.", "Y_Al(0)": "One Y lies 0.32 Å from a 6-fold site of Al, with 6 O at 2.06 to 2.29 Å."}, "primitive_cell_Å": ["-4.7596 0.0000 0.0000", "2.3798 -4.1219 0.0000", "-2.3798 1.3740 4.3321"], "supercell_matrix": [[-2, -3, -1], [0, 2, -1], [3, 0, -1]], "nearest_image_Å": 12.7}, "run_times": ["r²SCAN relaxation in VASP, with core levels and a triplet's single point, 3 runs (190 atoms): 634 to 1,163 s each on 16 vCPUs (AMD EPYC).", "r²SCAN relaxation of the perfect cell in VASP, with core levels and Bader charges (190 atoms): 284 s on 16 vCPUs (AMD EPYC).", "r²SCAN single point in VASP, and its Bader charges in critic2, 4 runs (190 atoms): 181 to 226 s each on 16 vCPUs (AMD EPYC, Intel Xeon).", "r²SCAN single points without a core hole and with each, in VASP, from a semilocal warm-up, 5 runs (190 atoms): 305 to 1,026 s each on 16 vCPUs (AMD EPYC).", "HSE06 single point without a core hole, in VASP, from a semilocal warm-up, 4 runs (190 atoms): 874 to 1,261 s each on 16 vCPUs (AMD EPYC, Intel Xeon).", "HSE06 single point with a core hole, in VASP, from a semilocal warm-up, 7 runs (190 atoms): 993 to 1,580 s each on 16 vCPUs (AMD EPYC, Intel Xeon).", "PBEsol single points without a core hole and with each, in VASP, from a semilocal warm-up, 5 runs (190 atoms): 177 to 494 s each on 16 vCPUs (AMD EPYC, Intel Xeon).", "PBEsol single point without a core hole, in VASP, from a semilocal warm-up (190 atoms): 63 s on 16 vCPUs (Intel Xeon)."]}